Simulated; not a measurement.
{"formula": "Ti2VB2", "space_group": "Immm", "property": "optical response and colour of a metal", "method": {"name": "r²SCAN", "program": "dft", "known_error": "In our tests on 21 metals, its reflectance near 633 nm missed the measured one by 4 percentage points in the median, but by 19 to 28 in copper, TiN and AuAl₂, and in an earlier test by 38 in VN."}, "notes": ["The spectrum is that of independent particles, without local fields or spin–orbit coupling. The free electrons' damping isn't calculated, but taken as 0.1 eV. The transitions between bands are smeared by 0.1 eV, and their lifetimes, which would smooth peaks and dips, are left out.", "A reflectance is a flat surface's at normal incidence, and the colour is that of its mirror reflection in daylight. They and ε are means over polarisations. The film is free-standing and has that mean ε, and the sunlight is AM1.5G. The sphere is far smaller than the wavelength, and a value for a range is a mean over photon energy.", "These are the figures of the magnetic order that is given, and can change much with that order. The plasma energy and colour can be far off if the moments are false.", "The lowest plasmon is taken as the first energy at which ε₁ rises through zero with an ε₂ under 2, or under 5 if that zero is sharp. The strongest peak of energy loss can lie far higher. Over 8 eV ε₁ often grazes zero, so the plasmon can be many eV wide, and another zero could have counted. Its energy hasn't been tested against measurement.", "The remaining notes are on the crystal's structure and ground state.", "r²SCAN can give a metal moments that are too large, or that the real one lacks, and can choose the wrong order."], "values": {"unscreened_plasma_energy_of_free_electrons_eV": 3.45, "least_unscreened_plasma_energy_over_polarisations_eV": 2.46, "polarisation_of_plasmon_and_onset": "along b", "lowest_plasmon_eV": 10.7, "interband_onset_eV": null, "reflectance_percent": {"450 nm": 47, "550 nm": 51, "633 nm": 51, "650 nm": 51}, "permittivity_at_633_nm": {"ε1": 4.7, "ε2": 20}, "interband_ε2": {"0.5 eV": 56, "0.75 eV": 53, "1 eV": 35, "1.25 eV": 25, "1.5 eV": 21, "2 eV": 20, "3 eV": 17, "5 eV": 12}, "colour_CIELAB": {"L*": 77, "a*": -1, "b*": 3, "C*": 3}, "sunlight_absorbed_by_an_opaque_piece_percent": 44, "daylight_through_a_10_nm_film_percent": 23, "width_of_hyperbolic_range_eV": 0.0, "absorption_of_a_small_sphere_in_water_um2_per_um3": {"400 to 700 nm": 13, "700 to 1350 nm": 5.6}, "mean_interband_ε2_from_800_to_2500_nm": 37}, "structure": {"cell": {"a": 3.185, "b": 4.83, "c": 7.319}, "sites": [["Ti", "4i", 0, 0, 0.2929], ["V", "2b", 0, 0.5, 0.5], ["B", "4g", 0, 0.3154, 0]], "relaxed_in": "r²SCAN", "starting_structure": "a calculated one from the Alexandria database"}, "ground_state": {"method": "r²SCAN", "program": "dft", "energy_above_hull_meV_per_atom": 99, "magnetic_order": "antiferromagnetic"}, "notes_on_the_results": {"notes": ["The free electrons' plasma energy is 3.45 eV (3.4 along a, 4.3 along b and 2.5 along c). The plasmon is given for light polarised along b, where the crystal conducts best. That polarisation's ε₁ first rises through zero at 1.82 eV, but with an ε₂ of 18 that is too damped to count as a plasmon. The lowest zero that is sharp, or has little loss, is the plasmon at 10.70 eV.", "For light polarised along b, the ε₂ of the transitions between bands is already over 1 at 0.3 eV, the lowest energy that is looked at, so no onset is given. A clear window, in which it stays under 1 just above the plasmon, is looked for only where the plasmon lies under 5 eV.", "At 633 nm, depending on the polarisation, it reflects 48% along a, 51% along b and 53% along c, a contrast of 5 points.", "The absorption of a small sphere of it in water has no strong, clear peak between 0.5 and 5 eV, but rises to 46 μm² per μm³ by 5 eV. The sphere's plasmon needs ε₁ near −3.5 and a small ε₂.", "From 0.34 eV to 1.82 eV, ε₁ is negative for one polarisation and positive for another, and that is the widest of several such stretches. But to count as hyperbolic it has to be larger in size than ε₂ in both, and no such range is 0.05 eV wide. Within that stretch it comes nearest at 0.55 eV, where ε is −20 + 64i along a, −31 + 71i along b and 23 + 55i along c."]}, "run_times": {"this_property": ["r²SCAN single point with independent-particle optics (10 atoms, 768 k-points, 384-point k-mesh for the optics, 113 bands, k·p interpolation between the k-points, spin-polarised): 99 s on 16 vCPUs (Intel Xeon)."]}}